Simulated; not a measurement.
{"material": "amorphous Hf₅₄Al₃₅Mg₁₁ oxide", "family": "amorphous high-κ oxides", "design": {"base": "Hf", "second": "Al", "second_percent": 35, "third": "Mg", "third_percent": 11, "fourth": null, "fourth_percent": 0, "nitrogen": 0}, "nominal_atomic_percent": {"Al": 12.89, "Hf": 19.89, "Mg": 4.05, "O": 63.17}, "method": "One cell of this glass, which learned potentials quenched from the melt and DFT then relaxed. One cell's values scatter about the glass's. Springs kept the hot anions from pairing. So fast a quench leaves more disorder than a real glass has, and the composition may really crystallise or unmix. VASP then calculated the cells in r²SCAN+rVV10 at one k-point, without spin. A cell counts as relaxed if no force is over 0.15 eV/Å. A learned potential proposes how the ions follow a strain or a field, and directions in which it slides are pinned. That can leave one cell's modulus a fifth too high. The moduli are Voigt's averages, an upper bound. Neighbours are counted within 1.32 times the cation's usual distance to its three nearest anions, and their means are over the cations. The mean bond length averages each kind of bond's median. The formation energy is from the elements' crystals and molecules, whose runs had their own cutoff and k-meshes, with no correction. The electrons' responses are plain r²SCAN's. The spectrum is of independent electrons on a finer mesh, with the empty bands raised by HSE06's shift. Tauc's line is fitted where α is 30,000 to 200,000 per cm, and no gap is given where it ends well below the cells' lowest transitions. The index is at 633 nm, from ε∞ in a finite field, with that spectrum's dispersion.", "check_against_measurements": {"summary": "Against measurements on dense films and bulk glasses of oxides and oxynitrides, this method's mean error, and its root-mean-square error in a change, were: density 1% low and 5% (45 cases); Young's modulus 18% low and 21% (29 cases); index 1% high and 3% (34 cases); dielectric constant κ 3% low and 37% (76 cases); Tauc gap 13% low and 23% (31 cases, and 1 with no value). Over amorphous materials of all sorts, they were 1% high and 2% for 50 bond lengths, and 1% high and 13% for 53 coordination numbers. No formation energy or thermal conductivity was compared.", "properties": {"density": {"bar": "met", "least_change_taken_as_resolved": "12%"}, "Young's modulus": {"bar": "missed, with an error in a change of 21% (23% among films), against a bar of 11% and 64% for predicting no change", "least_change_taken_as_resolved": "26%"}, "refractive index": {"bar": "missed, with an error in a change of 4.1% among films, against a bar of 3.5% and 19% for predicting no change", "least_change_taken_as_resolved": "7%"}, "dielectric constant κ": {"bar": "missed, with an error in a change of 37% (45% among films), against a bar of 15% and 90% for predicting no change", "least_change_taken_as_resolved": "57%"}, "Tauc gap": {"bar": "missed, with an error in a change of 23%, against a bar of 9% and 39% for predicting no change", "least_change_taken_as_resolved": "26%"}, "mean bond length": {"bar": "missed, with an error in a change of 2.7% among films, against a bar of 2% and 22% for predicting no change", "least_change_taken_as_resolved": "4%"}, "mean coordination number": {"bar": "missed, with an error in a change of 13% (15% among films), against a bar of 10% and 69% for predicting no change", "least_change_taken_as_resolved": "17%"}}}, "atoms_in_the_cell": {"Al": 14, "Hf": 20, "Mg": 4, "O": 65}, "density_g_per_cm3": 6.882, "youngs_modulus_gpa": 136.379, "mean_coordination": 5.421, "mean_bond_length_angstrom": 1.993, "formation_energy_ev_per_atom": -3.482, "static_dielectric_constant": 13.644, "refractive_index": 1.91, "tauc_gap_ev": 5.819, "bulk_modulus_gpa": 137.925, "shear_modulus_gpa": 51.07, "electronic_dielectric_constant": 3.56, "hse06_gap_between_levels_at_gamma_ev": 5.217, "failures": [], "structure_from_the_learned_potential": {"cubic_cell_side_angstrom": 10.726, "positions_angstrom": {"Al": [[7.349, 5.772, 1.596], [6.569, 9.687, 7.71], [9.401, 9.1, 7.133], [10.513, 6.692, 0.77], [6.651, 7.951, 3.84], [7.75, 2.305, 2.34], [7.964, 8.197, 10.284], [1.047, 4.139, 0.83], [3.11, 3.427, 9.855], [9.526, 3.034, 6.011], [3.884, 5.609, 1.183], [9.412, 8.262, 4.177], [6.909, 2.033, 7.707], [5.371, 8.266, 0.993]], "Hf": [[9.751, 4.946, 3.341], [1.793, 4.343, 6.299], [2.066, 7.374, 7.17], [4.232, 1.664, 2.332], [0.997, 1.982, 8.485], [1.071, 2.414, 3.63], [4.9, 7.71, 8.99], [5.178, 4.924, 3.87], [4.985, 4.868, 7.382], [0.669, 9.295, 9.677], [4.232, 2.203, 5.576], [9.03, 3.952, 9.707], [5.92, 3.35, 0.023], [8.948, 10.362, 2.036], [8.468, 0.695, 9.82], [7.866, 6.009, 6.447], [1.395, 9.748, 1.979], [4.018, 9.295, 4.156], [3.02, 10.248, 7.57], [1.718, 6.513, 3.632]], "Mg": [[8.583, 0.488, 5.266], [10.132, 6.485, 8.472], [0.883, 10.572, 5.322], [3.779, 0.149, 10.526]], "O": [[0.99, 5.755, 7.575], [2.256, 2.387, 5.331], [4.277, 0.582, 4.157], [1.429, 2.804, 10.326], [2.689, 4.727, 0.312], [8.029, 9.804, 0.336], [2.395, 8.378, 3.215], [6.935, 8.466, 8.92], [7.565, 4.658, 0.17], [1.271, 0.396, 3.472], [3.829, 4.314, 5.695], [2.098, 0.172, 9.424], [6.151, 2.005, 1.572], [4.745, 4.195, 9.364], [2.364, 6.338, 5.478], [4.148, 2.122, 0.014], [0.01, 10.485, 0.611], [10.369, 9.129, 2.824], [8.132, 0.944, 3.381], [0.892, 4.438, 4.406], [1.258, 0.504, 7.107], [9.005, 4.592, 5.317], [9.614, 10.104, 8.754], [3.549, 5.783, 2.943], [10.548, 5.098, 10.468], [4.96, 9.355, 10.414], [6.112, 5.325, 5.601], [4.341, 6.997, 0.258], [8.896, 7.436, 7.328], [3.692, 6.364, 7.885], [8.635, 1.565, 0.94], [9.085, 6.26, 1.874], [0.852, 5.732, 1.94], [4.271, 0.872, 7.033], [8.024, 7.288, 4.898], [1.097, 8.096, 0.551], [9.997, 9.489, 5.443], [7.821, 9.882, 6.551], [2.612, 3.27, 8.072], [7.969, 4.011, 2.746], [6.277, 6.228, 7.982], [7.971, 9.002, 3.202], [6.905, 7.334, 0.667], [9.827, 2.11, 9.224], [2.688, 2.809, 2.461], [4.889, 9.173, 7.6], [5.183, 2.927, 3.855], [9.615, 7.573, 10.146], [0.2, 3.229, 7.061], [2.732, 8.525, 8.796], [10.69, 3.401, 2.167], [5.393, 8.322, 5.052], [6.425, 6.325, 3.054], [8.83, 4.921, 8.084], [2.555, 9.188, 5.878], [6.801, 0.489, 8.586], [5.336, 4.625, 1.514], [7.334, 2.682, 9.343], [0.395, 8.389, 7.835], [5.299, 8.788, 2.629], [8.233, 2.008, 6.592], [10.189, 1.874, 4.837], [3.236, 10.694, 1.66], [10.499, 6.824, 4.133], [5.673, 2.965, 6.958]]}}, "structure_relaxed_by_dft": {"cubic_cell_side_angstrom": 10.705, "positions_angstrom": {"Al": [[7.335, 5.755, 1.597], [6.541, 9.655, 7.688], [9.381, 9.088, 7.12], [10.494, 6.68, 0.774], [6.63, 7.942, 3.842], [7.739, 2.319, 2.331], [7.952, 8.181, 10.255], [1.049, 4.13, 0.841], [3.103, 3.428, 9.834], [9.506, 3.022, 6.009], [3.88, 5.596, 1.19], [9.392, 8.257, 4.166], [6.882, 2.018, 7.694], [5.372, 8.262, 1.0]], "Hf": [[9.727, 4.957, 3.349], [1.788, 4.334, 6.281], [2.065, 7.356, 7.154], [4.232, 1.675, 2.316], [1.0, 1.97, 8.473], [1.068, 2.419, 3.62], [4.889, 7.679, 8.992], [5.184, 4.912, 3.861], [4.972, 4.862, 7.357], [0.662, 9.26, 9.66], [4.225, 2.193, 5.555], [9.026, 3.934, 9.689], [5.918, 3.355, 0.011], [8.92, 10.353, 2.036], [8.445, 0.692, 9.799], [7.854, 5.995, 6.441], [1.397, 9.73, 1.972], [4.0, 9.283, 4.155], [3.014, 10.222, 7.561], [1.723, 6.497, 3.623]], "Mg": [[8.559, 0.486, 5.254], [10.114, 6.461, 8.451], [0.873, 10.576, 5.31], [3.776, 0.159, 10.511]], "O": [[0.994, 5.736, 7.57], [2.251, 2.377, 5.317], [4.273, 0.586, 4.143], [1.424, 2.805, 10.31], [2.683, 4.729, 0.307], [8.018, 9.782, 0.334], [2.382, 8.364, 3.212], [6.916, 8.44, 8.898], [7.566, 4.647, 0.17], [1.27, 0.403, 3.456], [3.824, 4.304, 5.668], [2.099, 0.179, 9.408], [6.147, 2.0, 1.551], [4.734, 4.189, 9.344], [2.36, 6.316, 5.473], [4.134, 2.129, 0.022], [0.012, 10.458, 0.595], [10.347, 9.125, 2.82], [8.111, 0.965, 3.38], [0.887, 4.434, 4.395], [1.25, 0.495, 7.098], [8.997, 4.577, 5.309], [9.584, 10.073, 8.727], [3.542, 5.765, 2.944], [10.531, 5.094, 10.445], [4.948, 9.343, 10.398], [6.111, 5.306, 5.588], [4.334, 6.991, 0.277], [8.881, 7.423, 7.316], [3.689, 6.351, 7.871], [8.625, 1.569, 0.939], [9.069, 6.267, 1.874], [0.851, 5.711, 1.944], [4.286, 0.837, 6.987], [8.015, 7.257, 4.87], [1.096, 8.065, 0.56], [9.976, 9.477, 5.434], [7.791, 9.856, 6.526], [2.619, 3.254, 8.048], [7.929, 4.034, 2.742], [6.286, 6.192, 7.971], [7.944, 9.006, 3.209], [6.893, 7.316, 0.657], [9.813, 2.094, 9.209], [2.678, 2.819, 2.444], [4.862, 9.134, 7.598], [5.179, 2.916, 3.834], [9.611, 7.572, 10.121], [0.203, 3.219, 7.051], [2.71, 8.502, 8.793], [10.649, 3.398, 2.164], [5.36, 8.282, 5.056], [6.403, 6.331, 3.041], [8.821, 4.899, 8.062], [2.551, 9.173, 5.857], [6.778, 0.474, 8.568], [5.337, 4.619, 1.511], [7.322, 2.67, 9.325], [0.396, 8.373, 7.807], [5.291, 8.782, 2.634], [8.214, 1.999, 6.591], [10.176, 1.867, 4.835], [3.234, 10.671, 1.663], [10.484, 6.825, 4.123], [5.653, 2.955, 6.948]]}}, "run_times": ["melt and quench on the learned potential PET-MAD-S 1.6 (with VASP's single points, to correct its pressure), 6 runs (98 to 103 atoms): 6,117 to 13,050 s each on 4 vCPUs (AMD EPYC).", "r²SCAN+rVV10 relaxation in VASP, 6 runs (98 to 103 atoms): 318 to 733 s each on 16 vCPUs (AMD EPYC).", "r²SCAN response to a field in VASP, 4 runs (98 to 103 atoms): 1,250 to 2,098 s each on 16 vCPUs (AMD EPYC).", "r²SCAN+rVV10 force constants in VASP, 4 runs (98 to 103 atoms): 511 to 719 s each on 16 vCPUs (AMD EPYC).", "r²SCAN+rVV10 elastic constants in VASP, 6 runs (98 to 103 atoms): 839 to 1,259 s each on 16 vCPUs (AMD EPYC, Intel Xeon).", "HSE06 levels in VASP, 4 runs (98 to 103 atoms): 166 to 211 s each on 16 vCPUs (AMD EPYC, Intel Xeon).", "r²SCAN optical spectrum in VASP, 4 runs (98 to 103 atoms): 651 to 1,187 s each on 16 vCPUs (AMD EPYC, Intel Xeon)."]}